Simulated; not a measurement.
{"formula": "HgCd2Te3", "space_group": "Cmc2_1", "property": "point defect", "of": {"defect": "Li on Hg's site"}, "method": {"name": "HSE06 supercell at one k-point, with the atoms held where r²SCAN+rVV10 left them after a search in PBEsol, and corrected for its size", "program": "VASP 6.6.1, with our DFT code for the band gap and the permittivities, and pydefect 0.10.1 for the correction"}, "notes": ["Charges from +1 to −1 were calculated, in a supercell of 48 atoms whose images lie 11.0 Å apart. There, at one mean-value k-point, away from Γ, VASP relaxed ten defect structures with PBEsol, and then, with r²SCAN+rVV10, the best at each charge that the defect held. A relaxation stops, often at its first step in the second functional, once it is predicted to gain under 4 meV more in the first or 8 meV in the second, and that gain is counted. One that runs out of steps may have up to 50 meV left. The size correction (after Kumagai and Oba) uses a static permittivity of 12.5 to 13.5 by axis.", "Only the nearest neighbours are listed, so longer bonds may be left out.", "A shallow level's depth isn't the hybrid's own, since the model takes its mass and permittivity from the study in r²SCAN.", "The remaining notes are on the crystal's structure and ground state.", "The ground state's two gaps alone don't show whether spin–orbit coupling has inverted the bands.", "Without spin–orbit coupling, a narrow gap in r²SCAN+rVV10 of a compound of Sb, Te, Hg or Tl can be too wide as well as too narrow.", "With spin–orbit coupling a gap in r²SCAN+rVV10 is usually too narrow, unless the bands are inverted, so it needn't be nearer the real one than the gap without."], "caution": "Some of these results are doubtful; see the notes after them.", "structure": {"cell": {"a": 13.802, "b": 7.971, "c": 7.563}, "sites": [["Hg", "4a", 0, 0.1668, 0], ["Cd", "8b", 0.1669, 0.3333, 0.4988], ["Te", "4a", 0, 0.167, 0.374], ["Te", "8b", 0.1669, 0.3338, 0.8723]], "relaxed_in": "r²SCAN+rVV10", "starting_structure": "a calculated one from the Open Quantum Materials Database"}, "values": {"host_band_gap_eV": 1.06, "stable_charges": [0, -1], "transition_levels": [{"charges": "0/-1", "above_valence_band_eV": 0.04, "below_conduction_band_eV": 1.02, "kind": "shallow acceptor"}]}, "ground_state": {"method": "r²SCAN+rVV10", "program": "our DFT code", "energy_above_hull_meV_per_atom": 8, "magnetic_order": "none"}, "notes_on_the_results": {"notes": ["VASP then ran HSE06 on two of the defect's structures and on the perfect cell, with the atoms held. Those are the states that were stable in r²SCAN or might become so, and the hybrid hasn't tested any other charge. The valence-band top is the perfect cell's highest level, moved by r²SCAN's step from its k-point to the true top, and the gap of 1.1 eV is HSE06's by our DFT code. These values leave out spin–orbit coupling, which narrows the ground state's gap by 0.25 eV.", "As the Fermi level rises through the gap, the defect's charge goes from 0 to −1. (0/−1) is shallow: no deeper state of its hole was found, and a hydrogen-like model with a calculated band mass of 0.46 free-electron masses binds it by roughly 0.038 eV. No positive state was found to be stable in the gap.", "Counting from the valence-band top, the study from r²SCAN+rVV10's energies, in the same gap, has (0/−1) shallow, about 0.038 eV from the valence-band top by a hydrogen-like model.", "At a charge of −1, it has 4 Te at 2.73 to 2.76 Å, where Hg had 4 Te at 2.83 Å.", "In HSE06 some of the charge is in a band at a charge of 0, so that state is left out.", "These further numbers aren't settled. A state at a charge of 0 isn't counted, since some of the charge is in a band. If it is counted, then by HSE06's own states, at 0 and −1, (0/−1) lies 0.04 eV above the valence-band top. The energy of so spread a hole depends on the cell. At its one k-point, the perfect crystal's highest filled level lies 0.17 eV below the valence-band top, and the hole gains up to 0.08 eV by exchange with itself.", "Another form of this crystal is 4 meV per atom lower, so this one may be unstable to a distortion that this supercell can't hold."], "on_the_method": {"known_error": "Only two deep acceptors' levels were checked, which were 0.06 and 0.13 eV deeper than measured."}}, "run_times": {"this_property": ["Our DFT code, r²SCAN single point, 2 runs (12 atoms): 16 s (3×3×3 k-mesh) and 32 s (90 k-points) on 4 vCPUs (AMD EPYC).", "Our DFT code, r²SCAN single point with band energies (12 atoms, 60 k-points, bands at 70 k-points): 29 s on 16 vCPUs (AMD EPYC).", "Our DFT code, r²SCAN single point with band energies (12 atoms, 60 k-points, bands at 4 k-points): 26 s on 4 vCPUs (AMD EPYC).", "Our DFT code, HSE06 single point (12 atoms, 36 k-points): 2.9 min on 16 vCPUs (AMD EPYC).", "Our DFT code, r²SCAN single point with band energies (12 atoms, 60 k-points, bands at 4 k-points): 28 s on 4 vCPUs (AMD EPYC).", "Our DFT code, r²SCAN DFPT Γ-point phonons, permittivity and Born charges with their ground state (12 atoms, 90 k-points, further k-points of its own for the field's response): 3.2 min on 16 vCPUs (AMD EPYC).", "pydefect, finite-size charge corrections, 10 runs: 2 to 3 s each on 4 vCPUs, summing to 21 s.", "Its runs, timed or not, include those on the perfect crystal, and the semilocal search for the defect's structures."]}}